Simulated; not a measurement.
{"formula": "AgCoF5", "space_group": "C2/m", "property": "effective masses", "method": {"name": "r²SCAN+U without spin–orbit coupling or phonons, as the bare bands' conductivity masses, averaged over each edge's carriers at 300 K", "program": "The DFT code and BoltzTraP2 26.3.1"}, "notes": ["A carrier's mass is the harmonic mean over directions.", "The distance to the next band is the least at one k-point, among the states within 0.1 eV of the edge.", "The moments are held in their order, which a real crystal may have lost at 300 K. Another order, even of nearly the same energy, can halve or double a heavy mass.", "These masses can depend strongly on the U, and with the same U two codes differed by a quarter in one of our tests. Real carriers in such a crystal may hop as small polarons, which are left out.", "The remaining notes are on the crystal's structure and ground state.", "r²SCAN+U can choose the wrong magnetic order, or give one to a crystal that really has none."], "caution": "Some of these results are doubtful; see the notes after them.", "values": {"electron_mass_mₑ": 4.8, "electron_masses_by_direction_mₑ": {"at 15° from a": 3.3, "along b": 3.6, "at 15° from the normal to the ab plane": 20}, "electron_density_of_states_mass_mₑ": 7.7, "effective_density_of_conduction_states_at_300_K_per_cm3": 5.3e+20, "distance_to_the_next_conduction_band_of_its_spin_eV": 0.71, "hole_mass_mₑ": 2.3, "hole_masses_by_direction_mₑ": {"at 2° from c": 1.9, "along b": 2.2, "at 2° from the normal to the bc plane": 3.4}, "hole_density_of_states_mass_mₑ": 3.6, "effective_density_of_valence_states_at_300_K_per_cm3": 1.7e+20, "distance_to_the_next_valence_band_of_its_spin_eV": 0.45}, "structure": {"cell": {"a": 7.273, "b": 7.869, "c": 3.855, "beta": 116.03}, "sites": [["Ag", "2a", 0, 0, 0], ["Co", "2b", 0, 0.5, 0], ["F", "2d", 0, 0.5, 0.5], ["F", "4g", 0, 0.2658, 0], ["F", "4i", 0.2029, 0, 0.75]], "relaxed_in": "r²SCAN+U (U = 2.3 eV on Co)", "starting_structure": "a calculated one from the Alexandria database"}, "ground_state": {"method": "r²SCAN+U", "program": "dft", "energy_above_hull_meV_per_atom": 8, "magnetic_order": "antiferromagnetic"}, "notes_on_the_results": {"notes": ["The gap of these bands, 1.01 eV, is well under HSE06's, 2.76, but HSE06 can overstate the gaps of such compounds, so either may be the nearer.", "The magnetic cell is twice as large as the crystal's primitive cell. That folds the bands, so the next band can be the same one, brought from another wavevector.", "The remaining notes are on the crystal's structure and ground state.", "The crystal's relaxation began in space group Immm with 7 atoms in the primitive cell, and didn't keep that symmetry.", "The crystal has moments on Ag, which has no U, and in our tests on such compounds the gap in r²SCAN+U was typically a third of HSE06's."], "on_the_method": {"known_error": "We have no test on magnets or on bands as narrow as its electrons', whose masses depend strongly on the functional and the U, and whose real carriers often hop as small polarons."}}, "run_times": {"this_property": ["r²SCAN+U single point with band energies, 6 runs (14 atoms, 243 k-points, spin-polarised): from 14 s (bands at 1 k-point) to 50 s (bands at 320 k-points) on 16 vCPUs (AMD EPYC), summing to 2.9 min.", "BoltzTraP2, band interpolation and Boltzmann transport (14 atoms, 6 bands, 610 irreducible k-points): 10 s on 4 vCPUs (AMD EPYC).", "Together these used 46 vCPU-minutes."]}}